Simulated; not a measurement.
{"formula": "SrLaPd2", "space_group": "Amm2", "property": "electric field gradients and quadrupole couplings", "method": {"name": "r²SCAN", "program": "our DFT code", "known_error": "In our tests on 74 crystals, 83 quadrupole couplings of various elements lay typically 10% from the measured ones, and within 25% four times in five, though small ones can be far off."}, "notes": ["The gradients are for atoms at rest. Vzz is the tensor's principal value of largest size. A coupling is the size of eQVzz/h, for the isotope's tabulated quadrupole moment Q (Stone, IAEA, INDC(NDS)-0833, 2021). A site's number counts its element's sites in the structure's order."], "caution": "Some of these results are doubtful; see the notes after them.", "values": {"sites": {"Sr": {"Vzz_1e21_V_per_m2": -0.2, "asymmetry": 0.38, "isotope": "87Sr", "quadrupole_coupling_size_MHz": 1.49, "highest_NQR_line_MHz": 0.245}, "La": {"Vzz_1e21_V_per_m2": 3.2, "asymmetry": 0.08, "Vzz_axis": "along c (towards a neighbouring Pd)", "isotope": "139La", "quadrupole_coupling_size_MHz": 15.9, "highest_NQR_line_MHz": 3.41}, "Pd1": {"Vzz_1e21_V_per_m2": 6.86, "asymmetry": 0.75, "isotope": "105Pd", "quadrupole_coupling_size_MHz": 109, "highest_NQR_line_MHz": 30.2}, "Pd2": {"Vzz_1e21_V_per_m2": -6.05, "asymmetry": 0.78, "isotope": "105Pd", "quadrupole_coupling_size_MHz": 96.6, "highest_NQR_line_MHz": 26.5}}}, "structure": {"cell": {"a": 4.565, "b": 4.048, "c": 11.432}, "sites": [["Sr", "2a", 0, 0, 0], ["La", "2b", 0.5, 0, 0.2703], ["Pd", "2a", 0, 0, 0.7239], ["Pd", "2b", 0.5, 0, 0.567]], "relaxed_in": "r²SCAN", "starting_structure": "a calculated one from the Open Quantum Materials Database"}, "ground_state": {"method": "r²SCAN", "program": "our DFT code", "energy_above_hull_meV_per_atom": 28, "magnetic_order": "none"}, "notes_on_the_results": {"notes": ["The gradient at Pd1 and Pd2 is what is left of large parts that cancel. In our repeats of gradients over 0.3 × 10²¹ V/m² that passed our other checks, our DFT code's and VASP's sizes differed by over a quarter at 3 of 36 sites of Pd and 12 of 55 of Pt.", "At Sr, Pd1 and Pd2, a coarser mesh of k-points may change the gradient by up to a quarter, or by 0.04 × 10²¹ V/m² where it is small.", "The remaining notes are on the crystal's structure and ground state.", "The crystal lies 28 meV per atom above another structure of this formula, one built by analogy with a form of LaThPd₂, in space group P2_1/m."]}, "run_times": {"this_property": ["Our DFT code, r²SCAN single point with electric field gradients, 2 runs (4 atoms): 24 s (3,528 k-points) and 80 s (9,600 k-points) on 16 vCPUs (Intel Xeon)."]}}